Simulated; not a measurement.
{"formula": "Cu2ZnSnS4", "space_group": "P-42c", "property": "band gap", "method": {"name": "HSE06, without phonons or spin–orbit coupling, but for the values that name the coupling", "program": "dft", "known_error": "In our tests on 80 compounds of Cu or Ag, HSE06 missed the measured gap by 0.35 eV on average, and was usually too narrow."}, "notes": ["The change that spin–orbit coupling makes to the gap is from HSE06 made self-consistent with it."], "structure": {"cell": {"a": 5.414, "c": 10.822}, "sites": [["Cu", "2b", 0.5, 0, 0.25], ["Cu", "2e", 0, 0, 0], ["Zn", "2f", 0.5, 0.5, 0], ["Sn", "2d", 0, 0.5, 0.25], ["S", "8n", 0.235, 0.2571, 0.6209]], "relaxed_in": "r²SCAN", "starting_structure": "a calculated one from the Open Quantum Materials Database"}, "values": {"band_gap_eV": 1.29, "gap_type": "direct", "valence_top_at": "Γ", "conduction_bottom_at": "Γ", "least_direct_gap_eV": 1.29, "band_gap_with_spin_orbit_eV": 1.28, "least_direct_gap_with_spin_orbit_eV": 1.28}, "ground_state": {"method": "r²SCAN", "program": "dft", "energy_above_hull_meV_per_atom": 3, "band_gap_eV": 0.45, "band_gap_with_spin_orbit_eV": 0.45, "magnetic_order": "none"}, "run_times": {"this_property": ["HSE06 single point with band energies (16 atoms, 75 k-points, bands at 3 k-points): 97 s on 16 vCPUs (AMD EPYC).", "HSE06 single point (16 atoms, 18 k-points): 12 s on 16 vCPUs (AMD EPYC).", "HSE06+SOC single point (16 atoms, 18 k-points): 1.7 min on 16 vCPUs (AMD EPYC).", "Together these used 56 vCPU-minutes."]}}